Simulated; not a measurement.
{"material": "amorphous Ge₃₅Se₃₈Te₂₇", "nominal_atomic_percent": {"Ge": 35.0, "Se": 38.0, "Te": 27.0}, "how_its_cells_were_made": "A learned potential (a NEP) cooled 6 melts of about 100 atoms (starting temperature 1200 K) at 0.7 K/ps, under 0.3 GPa, and another, PET-MAD, annealed them. VASP, in r²SCAN+rVV10 without spin, then relaxed each glass's atoms and volume at 0 K. The melts were cooled under a load, which was chosen to bring six trial glasses near their measured densities. So fast a quench leaves more disorder than a real glass has, and the composition may really crystallise or unmix.", "cell": "Number 4 of 6. One cell's values scatter about the glass's.", "atoms_in_the_cell": {"Ge": 35, "Se": 38, "Te": 27}, "structure": {"method": "A learned potential's quench, last relaxed in r²SCAN+rVV10 by our DFT code.", "cubic_cell_side_angstrom": 14.519, "positions_angstrom": {"Ge": [[7.89, 13.01, 13.23], [9.82, 9.63, 11.81], [6.53, 1.81, 10.13], [0.73, 4.02, 14.46], [0.56, 9.26, 10.63], [12.1, 9.17, 13.08], [3.0, 12.18, 6.11], [14.06, 1.32, 10.11], [2.28, 14.04, 9.13], [12.61, 3.08, 7.87], [1.84, 12.12, 3.14], [1.88, 3.62, 5.37], [8.22, 5.44, 0.36], [1.3, 7.58, 13.71], [3.2, 10.77, 14.36], [4.53, 1.28, 6.87], [4.91, 8.06, 6.67], [12.08, 4.66, 0.11], [1.69, 7.27, 5.43], [5.41, 5.1, 5.18], [13.35, 12.25, 10.81], [5.83, 7.88, 0.51], [13.32, 12.73, 1.11], [5.17, 7.03, 11.12], [4.77, 13.33, 11.73], [7.79, 9.08, 7.52], [10.64, 10.19, 8.21], [7.52, 1.79, 4.87], [0.88, 6.43, 7.61], [10.57, 3.56, 11.29], [12.67, 8.3, 5.93], [11.71, 7.0, 2.59], [4.51, 4.5, 0.3], [10.81, 12.35, 3.13], [8.73, 9.78, 0.95]], "Se": [[13.13, 14.52, 11.8], [3.99, 12.7, 3.87], [12.73, 10.4, 7.09], [13.29, 0.78, 7.92], [8.86, 11.03, 3.04], [8.87, 11.09, 6.89], [7.47, 7.14, 2.07], [1.9, 1.39, 10.5], [13.01, 6.7, 7.73], [4.4, 13.06, 9.4], [13.47, 3.65, 10.09], [13.11, 4.08, 5.67], [4.79, 2.73, 8.73], [2.25, 5.49, 3.95], [10.83, 8.24, 0.55], [12.76, 11.03, 2.69], [13.32, 2.69, 13.99], [4.16, 2.74, 4.95], [10.73, 8.12, 4.59], [3.77, 6.69, 0.94], [6.86, 7.39, 12.95], [1.49, 4.07, 7.69], [1.99, 7.58, 9.36], [6.89, 5.87, 9.71], [7.0, 8.01, 5.54], [4.19, 5.92, 7.21], [6.51, 11.7, 11.83], [6.49, 3.63, 1.1], [0.64, 12.43, 8.98], [14.38, 8.29, 4.29], [0.91, 13.79, 1.7], [0.71, 12.0, 5.18], [13.75, 7.56, 12.1], [2.37, 0.29, 6.82], [10.59, 11.43, 10.26], [5.6, 1.02, 12.18], [11.0, 5.55, 12.66], [3.3, 9.01, 5.22]], "Te": [[14.35, 2.24, 4.48], [2.9, 13.27, 13.58], [1.6, 5.24, 12.19], [8.06, 0.05, 9.01], [2.98, 9.27, 12.18], [10.21, 1.5, 5.14], [6.61, 13.96, 0.74], [1.63, 9.87, 1.75], [11.03, 13.38, 5.53], [9.56, 2.07, 13.34], [9.73, 7.82, 8.73], [10.19, 3.89, 8.37], [8.48, 0.76, 2.37], [14.11, 5.91, 1.41], [7.18, 3.86, 6.86], [9.49, 14.46, 11.62], [10.0, 11.57, 13.77], [5.54, 9.46, 8.78], [4.26, 4.48, 12.15], [2.71, 2.73, 0.97], [13.87, 11.16, 13.44], [6.51, 14.21, 6.37], [9.55, 4.76, 5.74], [7.65, 4.02, 11.31], [11.11, 14.3, 1.4], [10.36, 4.55, 2.14], [5.59, 10.43, 0.91]]}}, "density": {"method": "The volume that VASP's r²SCAN+rVV10 gave after the learned potential's quench.", "known_error": "It was about 4% under the measured density in 32 chalcogenide glasses and films.", "g_per_cm3": 4.88}, "thermal_conductivity": {"method": "Calculated by the harmonic theory of Allen and Feldman, in r²SCAN+rVV10 without spin, by our plane-wave PAW DFT code. That relaxed the cell's atoms again at its volume, to 0.003 eV/Å, and found its force constants by perturbation theory, at 300 eV and Γ. They were interpolated to 4×4×4 wavevectors, with the long-ranged forces of the Born charges. A mode's diffusivity sums its couplings to the others by the heat flux, and we gave that sum's delta function a Gaussian's standard deviation of 0.36 meV, which is four spacings of the lower half of the modes. The modes have Bose–Einstein statistics, and the structure is frozen at every temperature. Anharmonicity, the long free paths of sound waves, any electrons' heat and a film's interfaces are left out.", "known_error": "It usually reads low, and it failed its check on changes. For about 35 chalcogenide glasses and films at room temperature, it gave a median of about 0.75 of the measured value, and 0.6 to 1.15 for eight in ten. Most bulk selenides read about 0.7, as did Ge₂Sb₂Te₅, the best-measured film, while one laboratory's films and two Te-rich glasses mostly read high. It followed the changes among bulk Ge–Ga–Se glasses, but among like tellurides it did worse than assuming none. Other temperatures are unchecked, and many such glasses soften or crystallise below 600 K.", "at_300_k_w_per_m_k": 0.146, "along_x_y_and_z_at_300_k_w_per_m_k": [0.179, 0.129, 0.128], "by_temperature_w_per_m_k": {"100 K": 0.133, "150 K": 0.14, "200 K": 0.143, "250 K": 0.145, "300 K": 0.146, "400 K": 0.146, "500 K": 0.147, "600 K": 0.147}}, "dielectric_response": {"method": "Perturbation theory in r²SCAN+rVV10 by our DFT code, on one shifted k-point, with the ions' part from the harmonic modes at Γ. One soft mode can dominate that part in a cell.", "known_error": "These weren't checked against measurements, and defect levels in a quenched cell's gap can inflate them. In 99 chalcogenide cells the electronic constant was a median 6% above that of a method in VASP, and the static one 9%. In this cell, the program warned that the k-points may be too few for this response.", "electronic_dielectric_constant": 11.0, "static_dielectric_constant": 18.4, "mean_born_charges_e": {"Ge": 2.33, "Se": -1.65, "Te": -0.7}}, "run_times": ["r²SCAN+rVV10 relaxation, perturbation theory with a field and Allen–Feldman sums in our DFT code (100 atoms): 1,171 s on 16 vCPUs (AMD EPYC)."]}